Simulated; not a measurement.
{"formula": "BaSb2F12", "space_group": "P-1", "property": "point defect", "of": {"defect": "F vacancy", "site": ["F", "2i", 0.4593, 0.7797, 0.092]}, "method": {"name": "HSE06 supercell at one k-point, with the atoms held where r²SCAN+rVV10 left them after a search in PBEsol, and corrected for its size", "program": "VASP 6.6.1, with our DFT code for the band gap and the permittivities, and pydefect 0.10.1 for the correction", "known_error": "Seven anion vacancies' levels were 0.5 eV from measured ones on average."}, "notes": ["VASP then ran HSE06 on three of the defect's structures and on the perfect cell, with the atoms held. Those are the states that were stable in r²SCAN or might become so, and the hybrid hasn't tested any other charge. The valence-band top is the perfect cell's highest level, moved by r²SCAN's step from its k-point to the true top, and the gap of 7.4 eV is HSE06's by our DFT code. These values leave out spin–orbit coupling, which hardly changes the ground state's gap.", "The remaining notes are on the crystal's structure and ground state.", "The gap of a halide in r²SCAN+rVV10 is typically 25 to 35% too narrow, by our tests."], "caution": "Some of these results are doubtful; see the notes after them.", "structure": {"cell": {"a": 4.916, "b": 4.924, "c": 8.864, "alpha": 101.96, "beta": 91.98, "gamma": 96.94}, "sites": [["Ba", "1a", 0, 0, 0], ["Sb", "2i", 0.4023, 0.3105, 0.7181], ["F", "2i", 0.1253, 0.4637, 0.8501], ["F", "2i", 0.1724, 0.9657, 0.7027], ["F", "2i", 0.2405, 0.4017, 0.547], ["F", "2i", 0.3116, 0.8524, 0.3812], ["F", "2i", 0.3781, 0.336, 0.2176], ["F", "2i", 0.4593, 0.7797, 0.092]], "relaxed_in": "r²SCAN+rVV10", "starting_structure": "a calculated one from the Materials Project"}, "values": {"host_band_gap_eV": 7.38, "stable_charges": [1, 0, -1], "further_charges_may_be_stable": true, "transition_levels": [{"charges": "+1/0", "above_valence_band_eV": 5.04, "below_conduction_band_eV": 2.34}, {"charges": "0/-1", "above_valence_band_eV": 5.52, "below_conduction_band_eV": 1.87}]}, "ground_state": {"method": "r²SCAN+rVV10", "program": "our DFT code", "energy_above_hull_meV_per_atom": 0, "magnetic_order": "none"}, "notes_on_the_results": {"notes": ["Charges from +1 to −1 were calculated, in a supercell of 60 atoms whose images lie 9.8 Å apart. There, at one mean-value k-point, away from Γ, VASP relaxed seven defect structures with PBEsol, and then, with r²SCAN+rVV10, the best at each charge that the defect held. A relaxation stops, often at its first step in the second functional, once it is predicted to gain under 4 meV more in the first or 8 meV in the second, and that gain is counted. One that runs out of steps may have up to 50 meV left. The size correction (after Kumagai and Oba) uses a static permittivity of 5.1 to 6.2 by axis. Of three sites it is on the one that is lowest at a charge of +1, by 0.10 and 0.39 eV in PBEsol. Its other charges were started only there, and on another site its levels may differ. Of the six sites that F has, only three were calculated.", "As the Fermi level rises through the gap, the defect's charge seems to go from +1 to 0, then −1. (+1/0) lies 5.04 eV above the valence-band top and 2.34 eV below the conduction-band bottom. (0/−1) lies 5.52 eV above the valence-band top and 1.87 eV below the conduction-band bottom.", "Counting from the valence-band top, the study from r²SCAN+rVV10's energies, in the same gap, has (+1/0) at 4.91 eV; (0/−1) at 5.50 eV.", "At a charge of +1, its nearest Sb (at first 1.95 Å away) moves about 0.4 Å outwards. At a charge of 0, with one unpaired electron and 55% of the atoms' spin on one Sb and one F, its nearest Sb (at first 1.95 Å away) moves about 0.1 Å inwards. At a charge of −1, its nearest Sb (at first 1.95 Å away) moves about 0.45 Å inwards.", "The study in r²SCAN has these doubts, which the hybrid hasn't tested. A separate search, for the crystal's doping limits or its neutral vacancies, which our DFT code relaxed from a learned potential's guesses, found this defect lower, with a formation energy at the valence-band top of 1.22 eV at a charge of 0 and 6.09 eV at −1, though perhaps on another site. So a stable charge or a level may be missing or wrong here.", "HSE06 often makes so wide a gap too narrow, by a few tenths of an eV or, in the widest, by over 2 eV, so levels may lie further from one edge or both than is given, and one just inside the true gap may be missed.", "The remaining notes are on the crystal's structure and ground state.", "The crystal's relaxation began in space group P1 with 15 atoms in the primitive cell, and ended within 0.03 Å of the higher symmetry of space group P-1."]}, "run_times": {"this_property": ["Our DFT code, r²SCAN single point (15 atoms, 48 k-points): 14 s on 4 vCPUs (AMD EPYC).", "Our DFT code, r²SCAN single point (15 atoms, 192 k-points): 14 s on 16 vCPUs (AMD EPYC).", "Our DFT code, r²SCAN single point with band energies, 2 runs (15 atoms): 9 s (96 k-points, bands at 4 k-points) and 17 s (48 k-points, bands at 184 k-points) on 16 vCPUs (AMD EPYC).", "Our DFT code, r²SCAN single point with band energies (15 atoms, 48 k-points, bands at 37 k-points): 22 s on 4 vCPUs (AMD EPYC).", "Our DFT code, HSE06 single point with band energies (15 atoms, 24 k-points, bands at 3 k-points): 69 s on 16 vCPUs (AMD EPYC).", "Our DFT code, r²SCAN DFPT Γ-point phonons, permittivity and Born charges with their ground state (15 atoms, 48 k-points, further k-points of its own for the field's response): 32 s on 16 vCPUs (AMD EPYC).", "pydefect, finite-size charge corrections, 8 runs: 1 to 3 s each on 4 vCPUs (AMD EPYC), summing to 16 s.", "Its runs, timed or not, include those on the perfect crystal, and the semilocal search for the defect's structures."]}}